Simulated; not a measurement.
{"material": "amorphous Al₂Zr₂O₇ on monolayer WS₂", "family": "amorphous insulators on monolayer channels", "design": {"channel": "WS2", "host": "Al", "guest": "Zr", "share": 0.5, "nitrogen": 0}, "what": "one periodic stack of amorphous Al₂Zr₂O₇ and monolayer WS₂, with two interfaces", "formula": "Al22W12Zr22H8O81S24", "method": "A stack is periodic, with one perfect trigonal prismatic sheet of 12 formula units between the two faces of a film of the insulator. The film was melted and quenched alone by the learned potential PET-MAD, with every mass set to 25 u, and four hydrogens on each face, which extra anions balance (two H₂O in an oxide). Restraints kept it within 21 Å, the anions apart, and each hydrogen on an anion near its face. That potential, with D3's dispersion, laid the sheet on the film and set the stack's height. Then r²SCAN+rVV10 relaxed its atoms for up to about eight steps at Γ, and r²SCAN at one other k-point lined up the sheet and the film's middle by the potentials at their atoms. The insulator's edges are medians over 6 cells of the glass alone, which PET-MAD quenched and r²SCAN relaxed. They are from PBE0 with 1/ε∞ of exact exchange, in one snapshot of PET-MAD's zero-point and 300 K vibrations. The sheet is cut from the 2H crystal, as r²SCAN+rVV10 relaxes that. Its edges are the free sheet's in HSE06, each moved as spin–orbit coupling moves r²SCAN's. The code is our DFT code, but for the crystal, the spin–orbit shifts and the glass's ε∞, which are VASP's.", "check_against_measurements": {"summary": "This method failed its check, against 20 barriers for holes by photoemission on MoS₂ and WS₂ of one or more layers. A change of insulator was 1.31 eV off (root mean square), where 0.5 was allowed and predicting no change gives 1.28. The values were 1.0 eV off, and the worst, one each of TiO₂ and ZnO, 2.5 eV. Three changes of channel on silica were 0.95 eV off, against 0.57. Six conduction edges by internal photoemission were from 0.4 eV too low to 1.4 eV too high. These figures are from before hydrogen was tethered to the anions in the melt. The channel's gap, which the barrier for electrons subtracts, is unchecked, as are the density, the permittivity and the bonds.", "properties": {}}, "caveats": ["The barriers rest on the dipoles of the film's faces, which the potential and the assumed amount of hydrogen set, and the standard errors leave that out. The potential feels no long-range field, and nothing keeps a film unpolarised. So a stack's barriers are for the film's middle, between faces whose own can differ by 2 eV. An insulator that is grown on a sheet may meet it quite differently, and its screening of the sheet's gap isn't included.", "A stack has a gap if r²SCAN gives it over 0.3 eV at its one k-point. The others are averaged in, and the mean is unsound if they are the majority.", "By our own rule, a cell is partly crystallised if its cations' strongest Bragg peak is over half a perfect crystal's. Glassy ones have 0.15 to 0.4 of it, and some lie between.", "The hybrid's gaps of these glasses can miss those of real films by about 2 eV either way. Silica's is 9.9 eV against a measured 8.9 (Afanas'ev and Stesmans, 2000).", "The quick quench leaves defects in some films, such as molecules of water, or silicon with under four anions."], "against_photoemission": "This very pair wasn't compared. In the check's Al₂O₃ on monolayer WS₂, the barrier for holes is 0.32 eV above one group's measured value. In the check's ZrO₂ on monolayer WS₂, the barrier for holes is 0.57 eV below one group's measured value. This design may miss by another amount.", "this_stack": {"electron_barrier_ev": 1.799, "hole_barrier_ev": 2.449, "r2scan_gap_at_one_k_point_ev": 2.428}, "mean_of_all_stacks": {"electron_barrier_ev": 1.801, "hole_barrier_ev": 2.442, "percent_with_a_gap": 100.0}, "partly_crystallised": false, "strongest_bragg_peak_of_the_cations": 0.221, "closest_pair_across_without_hydrogen": {"atoms": "S–Al", "angstrom": 3.12}, "hydrogens_on_no_anion": 0, "oxygens_with_two_or_more_hydrogens": 2, "quench_ps": 14.4, "structure_from_learned_potential": {"lattice_angstrom": [[10.97, 0.0, 0.0], [-5.485, 9.5, 0.0], [0.0, 0.0, 24.303]], "sites_fractional": [["W", 0.1821, 0.6762, 0.0693], ["S", 0.8491, 0.3421, 0.0045], ["S", 0.8466, 0.3416, 0.1331], ["W", 0.3467, 0.0075, 0.0681], ["S", 0.0156, 0.6747, 0.0043], ["S", 0.0148, 0.6757, 0.1328], ["W", 0.1819, 0.1754, 0.0693], ["S", 0.8489, 0.8425, 0.0037], ["S", 0.8485, 0.8418, 0.1325], ["W", 0.3499, 0.5084, 0.0701], ["S", 0.0159, 0.176, 0.0048], ["S", 0.0142, 0.1744, 0.1335], ["W", 0.515, 0.8425, 0.0685], ["S", 0.1828, 0.5077, 0.0066], ["S", 0.1812, 0.5086, 0.1337], ["W", 0.5155, 0.3425, 0.0689], ["S", 0.1814, 0.0103, 0.004], ["S", 0.1812, 0.0084, 0.1331], ["W", 0.6826, 0.6756, 0.0683], ["S", 0.3493, 0.3427, 0.0056], ["S", 0.3495, 0.3418, 0.1338], ["W", 0.8486, 0.0083, 0.0684], ["S", 0.5147, 0.6746, 0.0052], ["S", 0.5169, 0.6769, 0.1333], ["W", 0.6816, 0.175, 0.0682], ["S", 0.3475, 0.8409, 0.0042], ["S", 0.3486, 0.8429, 0.1331], ["W", 0.8483, 0.5086, 0.0687], ["S", 0.5146, 0.1757, 0.0041], ["S", 0.5133, 0.1728, 0.1315], ["W", 0.0154, 0.8425, 0.0683], ["S", 0.6817, 0.508, 0.0041], ["S", 0.6825, 0.5102, 0.1324], ["W", 0.0139, 0.3408, 0.0696], ["S", 0.682, 0.0088, 0.0039], ["S", 0.6826, 0.0093, 0.1319], ["O", 0.7203, 0.5274, 0.5651], ["O", 0.3663, 0.3104, 0.5619], ["O", 0.1247, 0.9443, 0.3082], ["O", 0.5311, 0.521, 0.3673], ["Zr", 0.3798, 0.3488, 0.308], ["Al", 0.9127, 0.5121, 0.3115], ["O", 0.2329, 0.2861, 0.891], ["O", 0.2144, 0.2442, 0.3636], ["Al", 0.1371, 0.3495, 0.7474], ["O", 0.9115, 0.6195, 0.2586], ["Al", 0.9662, 0.8936, 0.622], ["O", 0.0498, 0.5125, 0.4639], ["Al", 0.6982, 0.9071, 0.7461], ["Zr", 0.23, 0.8976, 0.8063], ["Zr", 0.8522, 0.9976, 0.4365], ["O", 0.7791, 0.3288, 0.3191], ["Zr", 0.8217, 0.3009, 0.7437], ["O", 0.4831, 0.2489, 0.3316], ["Al", 0.6151, 0.7513, 0.6192], ["O", 0.0472, 0.4724, 0.3359], ["O", 0.7176, 0.7424, 0.3005], ["O", 0.6091, 0.4193, 0.67], ["Zr", 0.2557, 0.9023, 0.3504], ["O", 0.4402, 0.5759, 0.8829], ["Zr", 0.6089, 0.2217, 0.3794], ["Zr", 0.9744, 0.6457, 0.4414], ["O", 0.3363, 0.5242, 0.3086], ["O", 0.8843, 0.886, 0.4989], ["O", 0.2895, 0.7492, 0.7947], ["O", 0.5891, 0.7836, 0.5506], ["Al", 0.4395, 0.8123, 0.5405], ["O", 0.8499, 0.9157, 0.7687], ["O", 0.6262, 0.8564, 0.6759], ["Al", 0.2375, 0.5932, 0.336], ["O", 0.131, 0.1839, 0.7691], ["O", 0.2461, 0.4034, 0.4702], ["O", 0.5192, 0.522, 0.494], ["Zr", 0.5562, 0.3481, 0.5315], ["O", 0.0664, 0.8869, 0.7621], ["O", 0.9892, 0.3315, 0.7883], ["O", 0.5518, 0.7748, 0.7818], ["Al", 0.0196, 0.0133, 0.7419], ["O", 0.1409, 0.8206, 0.4153], ["O", 0.9148, 0.9517, 0.2556], ["Zr", 0.7096, 0.7079, 0.5179], ["O", 0.2824, 0.0341, 0.8651], ["O", 0.3238, 0.623, 0.5266], ["O", 0.0523, 0.7825, 0.5143], ["O", 0.5365, 0.7961, 0.3287], ["O", 0.2359, 0.2258, 0.2548], ["O", 0.0208, 0.0007, 0.8627], ["O", 0.8213, 0.6646, 0.7042], ["O", 0.9109, 0.6304, 0.3619], ["O", 0.1646, 0.3618, 0.5775], ["Al", 0.7189, 0.1411, 0.5513], ["Al", 0.5927, 0.5027, 0.4289], ["Zr", 0.8285, 0.5576, 0.6398], ["O", 0.1705, 0.534, 0.726], ["O", 0.7154, 0.0346, 0.3811], ["O", 0.5229, 0.0998, 0.6684], ["Zr", 0.4899, 0.2321, 0.7216], ["Zr", 0.0946, 0.5583, 0.8038], ["Al", 0.2304, 0.5581, 0.4639], ["Zr", 0.177, 0.2124, 0.6231], ["Al", 0.4748, 0.4614, 0.6649], ["O", 0.46, 0.8947, 0.4789], ["O", 0.7904, 0.1075, 0.4908], ["O", 0.4611, 0.0116, 0.378], ["Al", 0.1589, 0.2516, 0.43], ["Al", 0.1108, 0.7379, 0.576], ["O", 0.0947, 0.0231, 0.5749], ["O", 0.7098, 0.629, 0.8221], ["O", 0.6627, 0.8077, 0.4433], ["O", 0.0256, 0.5616, 0.5968], ["O", 0.2684, 0.4654, 0.8035], ["O", 0.9149, 0.9534, 0.3645], ["O", 0.562, 0.3281, 0.4438], ["O", 0.6494, 0.0169, 0.2517], ["O", 0.5205, 0.5146, 0.2556], ["O", 0.9929, 0.246, 0.4191], ["O", 0.0234, 0.0273, 0.6706], ["O", 0.338, 0.2835, 0.6752], ["Zr", 0.9117, 0.7772, 0.2979], ["Zr", 0.0695, 0.1084, 0.3005], ["Al", 0.9069, 0.3038, 0.4706], ["O", 0.7865, 0.7814, 0.6047], ["O", 0.3522, 0.8227, 0.6809], ["O", 0.8081, 0.1498, 0.6158], ["O", 0.2425, 0.7463, 0.3108], ["Al", 0.407, 0.946, 0.6289], ["Zr", 0.5162, 0.563, 0.8017], ["O", 0.1337, 0.5066, 0.8854], ["Zr", 0.2699, 0.1931, 0.8297], ["Al", 0.5322, 0.6352, 0.3129], ["O", 0.8496, 0.3883, 0.6681], ["O", 0.1023, 0.0896, 0.4609], ["Zr", 0.5202, 0.8575, 0.4092], ["Al", 0.6632, 0.0419, 0.6582], ["O", 0.2949, 0.8421, 0.5756], ["Zr", 0.8862, 0.6932, 0.7807], ["O", 0.4801, 0.5702, 0.6115], ["O", 0.7348, 0.0818, 0.7279], ["O", 0.9068, 0.5144, 0.7701], ["O", 0.4592, 0.5583, 0.7194], ["Al", 0.9121, 0.2916, 0.3567], ["Zr", 0.7455, 0.9534, 0.3046], ["Al", 0.2577, 0.4488, 0.8764], ["O", 0.5571, 0.9665, 0.5919], ["O", 0.6421, 0.2628, 0.7715], ["O", 0.0165, 0.7682, 0.6277], ["Zr", 0.9896, 0.367, 0.6112], ["O", 0.6385, 0.3425, 0.2309], ["O", 0.4482, 0.3507, 0.7935], ["O", 0.0785, 0.2938, 0.6766], ["O", 0.0546, 0.7122, 0.8343], ["O", 0.3116, 0.6557, 0.4044], ["O", 0.8799, 0.3259, 0.5405], ["O", 0.5966, 0.2023, 0.5465], ["O", 0.77, 0.6106, 0.4545], ["Al", 0.3454, 0.464, 0.5381], ["Zr", 0.3719, 0.696, 0.7288], ["Al", 0.0654, 0.9547, 0.5073], ["O", 0.9265, 0.1751, 0.3091], ["O", 0.3268, 0.0765, 0.7589], ["O", 0.8109, 0.322, 0.4167], ["H", 0.56, 0.2526, 0.2208], ["H", 0.6006, 0.5052, 0.2449], ["H", 0.552, 0.9538, 0.2434], ["H", 0.6861, 0.3201, 0.2599], ["H", 0.9344, 0.987, 0.846], ["H", 0.0148, 0.0116, 0.9018], ["H", 0.11, 0.5314, 0.9203], ["H", 0.4927, 0.614, 0.9167]]}, "structure_after_r2scan": {"lattice_angstrom": [[10.97, 0.0, 0.0], [-5.485, 9.5, 0.0], [0.0, 0.0, 24.303]], "sites_fractional": [["W", 0.2254, 0.6597, 0.0692], ["S", 0.8915, 0.3264, 0.0048], ["S", 0.8913, 0.3265, 0.1342], ["W", 0.3906, 0.9927, 0.0689], ["S", 0.0584, 0.6592, 0.0044], ["S", 0.0588, 0.6599, 0.1337], ["W", 0.2249, 0.16, 0.0694], ["S", 0.892, 0.8264, 0.0044], ["S", 0.8921, 0.826, 0.1338], ["W", 0.3925, 0.4926, 0.0699], ["S", 0.0575, 0.1588, 0.005], ["S", 0.0572, 0.1589, 0.1339], ["W", 0.5584, 0.8277, 0.0691], ["S", 0.2265, 0.4917, 0.0053], ["S", 0.2251, 0.4928, 0.1341], ["W", 0.5586, 0.327, 0.0694], ["S", 0.2245, 0.9938, 0.0045], ["S", 0.2245, 0.9931, 0.134], ["W", 0.7262, 0.66, 0.0691], ["S", 0.3924, 0.3264, 0.005], ["S", 0.3919, 0.3262, 0.1343], ["W", 0.8911, 0.9923, 0.0693], ["S", 0.559, 0.6602, 0.0054], ["S", 0.5596, 0.6614, 0.1336], ["W", 0.7252, 0.1595, 0.0692], ["S", 0.3912, 0.8265, 0.0043], ["S", 0.3913, 0.8266, 0.1338], ["W", 0.8916, 0.4932, 0.0692], ["S", 0.5581, 0.1599, 0.0047], ["S", 0.5577, 0.1587, 0.1332], ["W", 0.0586, 0.8266, 0.069], ["S", 0.725, 0.493, 0.0044], ["S", 0.7256, 0.4939, 0.1337], ["W", 0.0577, 0.3258, 0.0694], ["S", 0.7252, 0.9935, 0.0044], ["S", 0.7255, 0.9931, 0.1338], ["O", 0.7099, 0.5296, 0.5659], ["O", 0.3571, 0.3148, 0.5608], ["O", 0.1105, 0.9555, 0.3041], ["O", 0.5234, 0.5132, 0.3636], ["Zr", 0.3715, 0.3465, 0.3036], ["Al", 0.8981, 0.5216, 0.3108], ["O", 0.2287, 0.2913, 0.8925], ["O", 0.2017, 0.2507, 0.3596], ["Al", 0.1281, 0.3518, 0.7474], ["O", 0.8934, 0.6263, 0.2575], ["Al", 0.9591, 0.8981, 0.6189], ["O", 0.0353, 0.5207, 0.4615], ["Al", 0.6896, 0.9095, 0.7458], ["Zr", 0.2249, 0.9009, 0.8046], ["Zr", 0.8447, 0.0022, 0.4348], ["O", 0.7585, 0.3402, 0.319], ["Zr", 0.813, 0.3047, 0.7448], ["O", 0.4269, 0.2065, 0.3358], ["Al", 0.6075, 0.7553, 0.6185], ["O", 0.0321, 0.4813, 0.3347], ["O", 0.702, 0.7462, 0.3011], ["O", 0.6002, 0.4233, 0.6714], ["Zr", 0.2503, 0.9328, 0.3509], ["O", 0.4322, 0.5816, 0.884], ["Zr", 0.5885, 0.2214, 0.3794], ["Zr", 0.969, 0.6624, 0.4399], ["O", 0.3201, 0.5277, 0.3129], ["O", 0.8815, 0.8825, 0.4931], ["O", 0.2823, 0.7489, 0.7964], ["O", 0.5766, 0.7854, 0.5503], ["Al", 0.4271, 0.8132, 0.5419], ["O", 0.8427, 0.9188, 0.7674], ["O", 0.6163, 0.8581, 0.6759], ["Al", 0.2253, 0.6058, 0.3372], ["O", 0.1232, 0.1875, 0.768], ["O", 0.2339, 0.4085, 0.4682], ["O", 0.509, 0.525, 0.4927], ["Zr", 0.5476, 0.3524, 0.531], ["O", 0.0585, 0.8917, 0.7627], ["O", 0.9805, 0.3332, 0.7887], ["O", 0.5436, 0.7765, 0.7815], ["Al", 0.0125, 0.017, 0.7403], ["O", 0.1268, 0.8535, 0.4154], ["O", 0.8953, 0.9586, 0.2541], ["Zr", 0.6997, 0.7157, 0.5151], ["O", 0.272, 0.036, 0.8636], ["O", 0.3103, 0.624, 0.5268], ["O", 0.0505, 0.7866, 0.5142], ["O", 0.5201, 0.7975, 0.3302], ["O", 0.2221, 0.234, 0.2515], ["O", 0.0122, 0.0204, 0.8644], ["O", 0.8154, 0.6658, 0.7043], ["O", 0.9057, 0.6454, 0.3608], ["O", 0.1556, 0.3645, 0.5767], ["Al", 0.71, 0.1433, 0.5507], ["Al", 0.5818, 0.5043, 0.4278], ["Zr", 0.8192, 0.558, 0.6396], ["O", 0.1622, 0.5357, 0.7268], ["O", 0.7033, 0.0301, 0.3819], ["O", 0.5148, 0.1045, 0.6692], ["Zr", 0.4818, 0.2369, 0.7224], ["Zr", 0.0869, 0.5597, 0.805], ["Al", 0.215, 0.5617, 0.4641], ["Zr", 0.1698, 0.2153, 0.6214], ["Al", 0.465, 0.4644, 0.6655], ["O", 0.4499, 0.8984, 0.4811], ["O", 0.7821, 0.1077, 0.4909], ["O", 0.4545, 0.0131, 0.383], ["Al", 0.1485, 0.2588, 0.4265], ["Al", 0.1011, 0.7377, 0.5764], ["O", 0.0877, 0.0261, 0.5716], ["O", 0.6999, 0.6309, 0.8213], ["O", 0.6526, 0.8082, 0.4441], ["O", 0.015, 0.562, 0.5978], ["O", 0.2566, 0.4674, 0.806], ["O", 0.9041, 0.9598, 0.3621], ["O", 0.5482, 0.3291, 0.4429], ["O", 0.6254, 0.019, 0.2534], ["O", 0.4973, 0.5269, 0.2532], ["O", 0.9819, 0.2525, 0.4172], ["O", 0.018, 0.0297, 0.6688], ["O", 0.3296, 0.2844, 0.6737], ["Zr", 0.8993, 0.7877, 0.2965], ["Zr", 0.0541, 0.1174, 0.2971], ["Al", 0.8935, 0.3051, 0.4693], ["O", 0.7795, 0.7912, 0.6018], ["O", 0.3403, 0.8301, 0.6848], ["O", 0.7988, 0.1519, 0.6152], ["O", 0.2328, 0.7663, 0.3172], ["Al", 0.3971, 0.9489, 0.631], ["Zr", 0.5056, 0.5649, 0.8029], ["O", 0.1235, 0.5097, 0.8875], ["Zr", 0.2589, 0.1956, 0.8301], ["Al", 0.5144, 0.6366, 0.314], ["O", 0.8394, 0.3882, 0.6685], ["O", 0.093, 0.0991, 0.4592], ["Zr", 0.5069, 0.8597, 0.4109], ["Al", 0.6544, 0.0454, 0.6583], ["O", 0.2852, 0.8408, 0.5783], ["Zr", 0.8787, 0.6972, 0.7809], ["O", 0.4719, 0.575, 0.613], ["O", 0.7252, 0.084, 0.7279], ["O", 0.8983, 0.5163, 0.7712], ["O", 0.4445, 0.5556, 0.7209], ["Al", 0.8972, 0.2992, 0.3554], ["Zr", 0.7273, 0.9555, 0.3041], ["Al", 0.2495, 0.4535, 0.8793], ["O", 0.5463, 0.969, 0.5934], ["O", 0.6321, 0.2633, 0.7724], ["O", 0.005, 0.7698, 0.6264], ["Zr", 0.9789, 0.3665, 0.6112], ["O", 0.5772, 0.3306, 0.2411], ["O", 0.438, 0.3531, 0.794], ["O", 0.0705, 0.2968, 0.676], ["O", 0.0483, 0.7167, 0.8331], ["O", 0.2977, 0.6626, 0.4062], ["O", 0.872, 0.3288, 0.5394], ["O", 0.5897, 0.2072, 0.5461], ["O", 0.7591, 0.6087, 0.454], ["Al", 0.3323, 0.4646, 0.5359], ["Zr", 0.363, 0.6991, 0.7295], ["Al", 0.0638, 0.9598, 0.5027], ["O", 0.907, 0.1805, 0.3083], ["O", 0.3162, 0.0808, 0.758], ["O", 0.7917, 0.3134, 0.4154], ["H", 0.5269, 0.238, 0.2247], ["H", 0.5805, 0.5307, 0.2383], ["H", 0.527, 0.9533, 0.247], ["H", 0.6476, 0.3259, 0.265], ["H", 0.9282, 0.0014, 0.844], ["H", 0.0118, 0.065, 0.8987], ["H", 0.101, 0.5437, 0.9204], ["H", 0.4902, 0.6137, 0.9169]]}, "definitions": "The barrier for holes is the channel's valence edge less the insulator's, and that for electrons is the insulator's conduction edge less the channel's. By our own rule, the glass's valence edge passes over one filled level for every 20 anions, which in oxides usually puts it 0.2 to 0.7 eV under the highest, and with nitrogen can put it further. Its conduction edge passes over up to as many empty levels that are spread over fewer than ten atoms.", "run_times": ["r²SCAN and HSE06 on the channel in our DFT code, 2 runs (3 to 12 atoms): 22 to 28 s each on 16 vCPUs (AMD EPYC, Intel Xeon).", "melt, quench and vibrations of the glass with PET-MAD, 6 runs (110 atoms): 1,083 to 4,447 s each on 4 vCPUs (AMD EPYC, Intel Xeon).", "r²SCAN relaxation of the glass in our DFT code, 6 runs (110 atoms): 102 to 348 s each on 16 vCPUs (AMD EPYC, Intel Xeon).", "levels of the glass in our DFT code, once with HSE06 and twice with dielectric-dependent PBE0, 6 runs (110 atoms): 188 to 1,112 s each on 16 vCPUs (AMD EPYC, Intel Xeon).", "melt and quench of the film with PET-MAD, 16 runs (133 atoms): 1,001 to 3,455 s each on 4 vCPUs (AMD EPYC, Intel Xeon).", "relaxation of the sheet on the film with PET-MAD and D3, 16 runs (169 atoms): 273 to 948 s each on 4 vCPUs (AMD EPYC, Intel Xeon).", "r²SCAN+rVV10 relaxation of the stack in our DFT code, 16 runs (169 atoms): 58 to 124 s each on 16 vCPUs (AMD EPYC)."]}